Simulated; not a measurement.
{"formula": "Tl3CeSb2Te6", "space_group": "C2/m", "property": "relaxed structure and formation energy", "method": {"name": "r²SCAN+rVV10", "program": "our DFT code", "known_error": "On compounds with a large volume per atom in our tests, it missed measured formation enthalpies by 0.06 eV per atom and volumes by 1.7% on average. Its competing phases and elements may have used any of our builds. Put on one zero, their energies agreed within 0.13 meV per atom in nine of ten, but about one magnetic run in fifty ended in another state."}, "notes": ["A learned potential took the relaxation's first steps, and DFT finished it. No distortion of lower symmetry was looked for, except any that an order of spins or orbitals brings, so the crystal may be unstable against one.", "The values with spin–orbit coupling rest on a further run, with no atom moved and the spins started along c. All the others leave it out. In our tests on six compounds, our DFT code and VASP differed by 0.01 eV per atom on average in the coupling's effect on the formation energy.", "The hull is built from a list of measured and predicted phases of these elements, in the same method. Most of those were relaxed by a learned potential and then loosely by DFT, which in a few left the potential's cell as it was.", "Without spin–orbit coupling, which lowers free atoms of Tl, Pb, Bi and Po, the cohesive energy is too high.", "A label such as Tl1 counts that element's sites, in the structure's order.", "The formation energy is relative to hcp Tl, fcc Ce, rhombohedral Sb and trigonal Te.", "Our list of phases has no other structure of this formula, so none was compared.", "r²SCAN leaves the 4f electron of trivalent Ce at the Fermi level, which can make an insulator a metal. A partly filled 4f shell has several states in r²SCAN, and a calculation can end in one that is up to 0.1 eV per atom above the lowest.", "Its gap is called direct or indirect in the zone of the magnetic cell, which is twice as large as the crystal's primitive cell and folds its bands.", "Its band edges weren't searched for again with spin–orbit coupling, so its gap with that may be too wide. Its two gaps alone don't show whether spin–orbit coupling has inverted the bands.", "Beside the open 4f shell of trivalent Ce, Eu or Yb, the gap in r²SCAN+rVV10 usually opens at the 4f levels, and was 4 to 8 times too narrow in our tests on five oxides.", "With spin–orbit coupling a gap in r²SCAN+rVV10 is usually too narrow, unless the bands are inverted, so it needn't be nearer the real one than the gap without.", "r²SCAN+rVV10 can choose the wrong magnetic order, or give one to a crystal that really has none.", "The moment on Ce is the spin alone, without the orbital moment, which opposes the spin and is usually larger."], "values": {"formation_energy_eV_per_atom": -0.564, "energy_above_hull_meV_per_atom": 13, "cohesive_energy_eV_per_atom": 3.23, "band_gap_eV": 0.57, "gap_is_direct": true, "least_direct_gap_eV": 0.57, "density_g_per_cm3": 7.05, "volume_Å3_per_atom": 34.6, "magnetic_order": "antiferromagnetic", "kind_of_order_is_decided_in_this_method": true, "net_moment_μB_per_formula_unit": 0.0, "formation_energy_with_spin_orbit_eV_per_atom": -0.527, "band_gap_with_spin_orbit_eV": 0.33, "dimensions_of_bonding": 3, "is_polar": false, "nearest_neighbours_Å": {"Sb–Te": 3.07, "Ce–Te": 3.18, "Tl–Te": 3.37}, "neighbours": {"Tl1": "6 Te (2 at 3.37 and 4 at 3.43 Å) [TlTe₆ octahedron, angles 81 to 99°]", "Tl2": "6 Te (2 at 3.38, 2 at 3.42 and 2 at 3.44 Å) [TlTe₆ octahedron, angles 81 to 101°]", "Ce": "6 Te (2 at 3.18 and 4 at 3.20 Å) [CeTe₆ octahedron, angles 86 to 94°]", "Sb": "6 Te (2 at 3.07 and 4 at 3.10 Å) [SbTe₆ octahedron]", "Te1": "2 Sb at 3.07 Å, 1 Ce at 3.18 Å and 3 Tl (1 at 3.37 and 2 at 3.42 Å)", "Te2": "2 Sb at 3.10 Å, 1 Ce at 3.20 Å and 3 Tl (1 at 3.38, 1 at 3.43 and 1 at 3.44 Å)"}, "lowest_mixture_of_other_formulas": [{"formula": "TlSbTe2", "space_group": "R-3m", "share_of_atoms": 0.667, "formation_energy_eV_per_atom": -0.243, "structure_is_from": "the Materials Project"}, {"formula": "TlCeTe2", "space_group": "R-3m", "share_of_atoms": 0.333, "formation_energy_eV_per_atom": -1.244, "structure_is_by_analogy": true}], "energy_above_that_mixture_meV_per_atom": 13}, "structure": {"cell": {"a": 7.811, "b": 13.485, "c": 8.298, "beta": 108.18}, "sites": [["Tl", "2a", 0, 0, 0], ["Tl", "4g", 0, 0.3382, 0], ["Ce", "2d", 0, 0.5, 0.5], ["Sb", "4h", 0, 0.1666, 0.5], ["Te", "4i", 0.2277, 0, 0.716], ["Te", "8j", 0.2463, 0.3284, 0.7218]], "relaxed_in": "r²SCAN+rVV10", "before_relaxation": {"source": "a calculated one from the Alexandria database", "space_group": "C2/m", "cell": {"a": 7.871, "b": 13.618, "c": 8.433, "beta": 108.14}, "sites": [["Tl", "2a", 0, 0, 0], ["Tl", "4g", 0, 0.3366, 0], ["Ce", "2d", 0, 0.5, 0.5], ["Sb", "4h", 0, 0.1665, 0.5], ["Te", "4i", 0.2294, 0, 0.7133], ["Te", "8j", 0.2435, 0.3294, 0.7171]]}}, "notes_on_the_results": {"notes": ["Through its 6 Te, each Tl shares edges with 6 Tl, 2 Ce and 4 Sb, and corners with 2 Ce and 4 Sb. Through its 6 Te, Ce shares edges with 6 Tl and 6 Sb, and corners with 6 Tl. Through its 6 Te, Sb shares edges with 6 Tl, 3 Ce and 3 Sb, and corners with 6 Tl."]}, "run_times": {"relaxation_and_ground_state": ["The learned potential PET-MAD, first guess at the structure, which DFT may not use (12 atoms): 10 s on 4 vCPUs (AMD EPYC).", "Our DFT code, r²SCAN+rVV10 single point (12 atoms, 3×3×3 k-mesh, spin-polarised): 3.4 min on 4 vCPUs (Intel Xeon).", "Our DFT code, r²SCAN+rVV10 single point, 9 runs (spin-polarised): from 33 s (24 atoms, 32 k-points, light settings) to 12 min (24 atoms, 48 k-points) on 16 vCPUs, summing to 32 min.", "Our DFT code, r²SCAN+rVV10 single point (24 atoms, 60 k-points, spin-polarised): 11 min on 32 vCPUs (Intel Xeon).", "Our DFT code, r²SCAN+rVV10 relaxation, with its SCF unconverged, 2 runs (12 atoms, spin-polarised): 3.4 min (45 k-points) and 5.5 min (100 k-points) on 16 vCPUs (Intel Xeon).", "Our DFT code, r²SCAN+rVV10 relaxation, 2 runs (spin-polarised): 12 min (24 atoms, 64 k-points, 4 steps) and 20 min (12 atoms, 45 k-points, 7 steps) on 16 vCPUs (Intel Xeon).", "Our DFT code, r²SCAN+rVV10 relaxation, 3 runs (spin-polarised, 4 steps): from 7.4 min (12 atoms, 100 k-points) to 21 min (24 atoms, 60 k-points) on 32 vCPUs (Intel Xeon), summing to 39 min.", "Our DFT code, r²SCAN+rVV10 single point (12 atoms, 45 k-points, light settings): 16 s on 4 vCPUs (Intel Xeon).", "Our DFT code, r²SCAN+rVV10 single point, 2 runs (24 atoms, spin-polarised, light settings): 21 s (32 k-points) and 26 s (24 k-points) on 16 vCPUs.", "Our DFT code, r²SCAN+rVV10 relaxation (24 atoms, 64 k-points, spin-polarised, 5 steps): 3.1 min on 16 vCPUs (Intel Xeon).", "Our DFT code, r²SCAN+rVV10 single point with band energies, 3 runs (24 atoms, spin-polarised): from 95 s (20 k-points, bands at 11 k-points) to 44 min (64 k-points, bands at 86 k-points) on 16 vCPUs, summing to 69 min.", "Our DFT code, r²SCAN+rVV10+SOC single point with band energies (24 atoms, 20 k-points, bands at 11 k-points): 59 min on 32 vCPUs (Intel Xeon).", "Together these used 97 vCPU-hours."]}}